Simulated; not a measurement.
{"formula": "PuAmO3", "space_group": "Pnma", "property": "magnetic ground state among collinear orders", "method": {"name": "r²SCAN+U (U = 1 eV on Pu)", "program": "dft", "known_error": "Our tests don't give its error for the magnetic order of a compound of Np or Pu, and it can choose the wrong order, or give one to a crystal that really has none."}, "notes": ["The moments are spins alone, and a site's is that within a sphere whose radius is about 0.4 of its atom's shortest bond.", "A label such as O1 counts that element's sites, in the structure's order.", "The values with spin–orbit coupling rest on a further run, with no atom moved and the spins started along c. All the others leave it out. A small change in an actinide's spin doesn't show that the coupling matters little.", "The polarisation is averaged over about 0.1 eV.", "Nearly all the compounds of Am from which the hull is built are copies of like elements' compounds, so a missing competing phase is likelier than usual.", "A partly filled 5f shell has several states in r²SCAN, and a calculation can end in one that is up to 0.1 eV per atom above the lowest, with another gap and another ranking of the magnetic orders. In our tests against measurement, r²SCAN bound trivalent americium too weakly, by about 0.8 eV for each Am atom, and tetravalent by 0.4. So it can make americium divalent where it really isn't.", "The moments on plutonium and americium are the spins alone, without the orbital moment, which opposes the spin and is usually as large or larger. The real moments on plutonium and americium, and their order, may be quite different, or they may vanish.", "The fillings of the 5f orbitals in these states weren't compared, so some of the difference between them may not be a coupling of the spins."], "caution": "Some of these results are doubtful; see the notes after them.", "structure": {"cell": {"a": 6.163, "b": 8.613, "c": 5.873}, "sites": [["Pu", "4a", 0, 0, 0], ["Am", "4c", 0.051, 0.25, 0.4798], ["O", "4c", 0.4315, 0.25, 0.6356], ["O", "8d", 0.1983, 0.5738, 0.6953]], "relaxed_in": "r²SCAN+U (U = 1 eV on Pu)", "starting_structure": "a guess, made by putting other elements into another crystal's structure, with its cell estimated from like compounds, by learned potentials and a fit to DFT's volumes"}, "values": {"magnetic_order": "ferromagnetic", "kind_of_order_is_decided_in_this_method": true, "net_moment_μB_per_formula_unit": 11.0, "magnetisation_T": 1.64, "site_moments_μB": {"Pu": 3.97, "Am": 5.81, "O1": -0.07, "O2": -0.08}, "spin_polarisation_at_fermi_level_percent": 100, "whole_band_gap_of_the_insulating_spin_eV": 5.05, "with_spin_orbit": {"sizes_of_spin_moments_μB": {"Pu": 3.83, "Am": 5.6}, "net_spin_moment_μB_per_formula_unit": 10.7}, "without_it_on_the_same_k_points": {"sizes_of_spin_moments_μB": {"Pu": 3.97, "Am": 5.81}, "net_spin_moment_μB_per_formula_unit": 11.0}, "list_of_orders": [{"order": "parallel spins", "energy_meV_per_magnetic_atom": 0}, {"order": "spins opposed in half of the Am–Pu pairs at 3.51 Å, none at 3.75 Å, half of the Pu–Pu pairs at 4.26 Å and none at 4.31 Å", "energy_meV_per_magnetic_atom": 19.9}, {"order": "spins opposed in 1/4 of the Am–Pu pairs at 3.51 Å, 1/4 at 3.75 Å, none of the Pu–Pu pairs at 4.26 Å and half at 4.31 Å", "energy_meV_per_magnetic_atom": 25}, {"order": "spins opposed in all of the Am–Pu pairs at 3.51 Å, none at 3.75 Å, all of the Pu–Pu pairs at 4.26 Å and none at 4.31 Å", "energy_meV_per_magnetic_atom": 35}, {"order": "Am opposed to Pu (spins opposed in all of the Am–Pu pairs at 3.51 Å, all at 3.75 Å, none of the Pu–Pu pairs at 4.26 Å and none at 4.31 Å)", "energy_meV_per_magnetic_atom": 81}]}, "ground_state": {"method": "r²SCAN+U", "program": "dft", "energy_above_hull_meV_per_atom": 84}, "notes_on_the_results": {"notes": ["By their coarse meshes of k-points, the list's energies can be several meV off.", "This is the lowest state found from 13 collinear starts. The list's distances and energies, per Pu or Am atom, are from rougher runs with fewer k-points, on the structure relaxed from parallel spins. With the two compared states relaxed and with the full k-points, the best other state of short period (spins opposed in 1/4 of the Am–Pu pairs at 3.51 Å, 1/4 at 3.75 Å, none of Pu–Pu at 4.26 Å and half at 4.31 Å) lies 23 meV per Pu or Am atom higher. An order that turns over less often, as with two layers up and two down, or unevenly, as with one spin in four, lies closer to parallel spins, at +19.9 meV per Pu or Am atom in the rougher runs, but isn't counted as the best other state. The list leaves out further states, from +36 up.", "The electrons with a U may settle in several states, and this is the lowest that a search found in this cell.", "It is a half-metal, with its gap in the minority spin. r²SCAN puts the filled 5f levels of americium too high and the empty ones too low, which can close a gap, and then makes its magnetic order and spin polarisation unreliable. Such salts are usually insulators, so the real crystal may well have a gap.", "Spin–orbit coupling takes the ground state's density of states at the Fermi level from 0.34 to 0.81 per eV per atom. So large a change may come from a sharp peak, and is then unreliable."]}}